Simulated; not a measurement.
{"formula": "CsRb4NaBi2", "space_group": "P-6m2", "property": "relaxed structure and formation energy", "method": {"name": "r²SCAN+rVV10", "program": "dft"}, "notes": ["A learned potential took the relaxation's first steps, and DFT finished it. No distortion of lower symmetry was looked for, except any that an order of spins or orbitals brings, so the crystal may be unstable against one.", "The values with spin–orbit coupling rest on a further run, with no atom moved. All the others leave it out.", "The hull is built from a list of measured and predicted phases of these elements, in the same method. Most of those were relaxed by a learned potential and then loosely by DFT, which in a few left the potential's cell as it was.", "Without spin–orbit coupling, which lowers free atoms of Tl, Pb, Bi and Po, the cohesive energy is too high.", "A label such as Rb1 counts that element's sites, in the structure's order.", "The formation energy is relative to bcc Cs, bcc Rb, bcc Na and rhombohedral Bi.", "Our list of phases has no other structure of this formula, so none was compared."], "values": {"formation_energy_eV_per_atom": -0.448, "energy_above_hull_meV_per_atom": 68, "cohesive_energy_eV_per_atom": 1.74, "band_gap_eV": 0.0, "states_at_fermi_level_per_eV_per_atom": null, "unenhanced_sommerfeld_coefficient_mJ_per_K2_per_mol_of_atoms": null, "density_g_per_cm3": 3.93, "volume_Å3_per_atom": 48.32, "magnetic_order": "none", "formation_energy_with_spin_orbit_eV_per_atom": -0.446, "band_gap_with_spin_orbit_eV": 0.0, "states_at_fermi_level_with_spin_orbit_per_eV_per_atom": null, "dimensions_of_bonding": 3, "is_polar": false, "nearest_neighbours_Å": {"Cs–Bi": 3.63, "Na–Bi": 3.63, "Rb–Rb": 3.74}, "neighbours": {"Cs": "3 Bi at 3.63 Å and 6 Rb at 4.08 Å", "Rb1": "4 Rb (1 at 3.74 and 3 at 4.10 Å), 4 Bi (1 at 3.79 and 3 at 4.08 Å) and 3 Na at 4.08 Å", "Rb2": "4 Rb (1 at 3.74 and 3 at 4.10 Å), 4 Bi (1 at 3.79 and 3 at 4.08 Å) and 3 Cs at 4.08 Å", "Na": "3 Bi at 3.63 Å and 6 Rb at 4.08 Å", "Bi1": "3 Cs at 3.63 Å and 8 Rb (2 at 3.79 and 6 at 4.08 Å)", "Bi2": "3 Na at 3.63 Å and 8 Rb (2 at 3.79 and 6 at 4.08 Å)"}, "lowest_mixture_of_other_formulas": [{"formula": "CsRb2Bi", "space_group": "Fm-3m", "share_of_atoms": 0.5, "formation_energy_eV_per_atom": -0.526, "structure_is_from": "the Materials Project"}, {"formula": "Rb2NaBi", "space_group": "P6_3/mmc", "share_of_atoms": 0.5, "formation_energy_eV_per_atom": -0.506, "structure_is_from": "OQMD"}], "energy_above_that_mixture_meV_per_atom": 68}, "structure": {"cell": {"a": 6.28, "c": 11.317}, "sites": [["Cs", "1a", 0, 0, 0], ["Rb", "2h", "1/3", "2/3", 0.335], ["Rb", "2i", "2/3", "1/3", 0.1651], ["Na", "1b", 0, 0, 0.5], ["Bi", "1c", "1/3", "2/3", 0], ["Bi", "1f", "2/3", "1/3", 0.5]], "relaxed_in": "r²SCAN+rVV10", "before_relaxation": {"source": "a calculated one from the Open Quantum Materials Database", "space_group": "P-6m2", "cell": {"a": 6.329, "c": 11.54}, "sites": [["Cs", "1a", 0, 0, 0], ["Rb", "2h", "1/3", "2/3", 0.3355], ["Rb", "2i", "2/3", "1/3", 0.1665], ["Na", "1b", 0, 0, 0.5], ["Bi", "1c", "1/3", "2/3", 0], ["Bi", "1f", "2/3", "1/3", 0.5]]}}, "notes_on_the_results": {"notes": ["No moments survive from a start with parallel spins.", "It has no gap, as the valence and conduction bands overlap, by at least 0.23 eV.", "With spin–orbit coupling it has no gap, as the valence and conduction bands overlap by at least 0.29 eV. Without it there is none, as they overlap by at least 0.23 eV. The two overlaps come from different k-points, so a change in them needn't all be the coupling's.", "No value is given for the states at the Fermi level or the Sommerfeld coefficient, since the states vary too steeply with energy there for an average to describe them."], "on_the_method": {"known_error": "On compounds with a large volume per atom in our tests, it missed measured formation enthalpies by 0.06 eV per atom and volumes by 1.7% on average. Its competing phases and elements may have used any of our builds. Put on one zero, their energies agreed within 0.13 meV per atom in nine of ten, but about one magnetic run in fifty ended in another state."}}, "run_times": {"relaxation_and_ground_state": ["The learned potential PET-MAD, first guess at the structure, which DFT may not use (8 atoms): 10 s on 4 vCPUs (Intel Xeon).", "r²SCAN+rVV10 single point, 3 runs (8 atoms): from 16 s (144 k-points, light settings) to 29 s (144 k-points, spin-polarised, light settings) on 4 vCPUs (Intel Xeon), summing to 72 s.", "r²SCAN+rVV10 relaxation, 2 runs (8 atoms): 5 s (320 k-points, 2 steps) and 20 s (144 k-points, 5 steps) on 16 vCPUs.", "r²SCAN+rVV10 single point with band energies, 3 runs (8 atoms, 196 k-points): from 11 s (bands at 168 k-points) to 22 s (bands at 84 k-points) on 16 vCPUs (Intel Xeon), summing to 49 s.", "r²SCAN+rVV10 single point with density of states (8 atoms, 75 k-points, 600-point k-mesh for the density of states): 11 s on 16 vCPUs (Intel Xeon).", "r²SCAN+rVV10+SOC single point with density of states (8 atoms, 75 k-points, 600-point k-mesh for the density of states): 45 s on 16 vCPUs (Intel Xeon).", "r²SCAN+rVV10+SOC single point with band energies (8 atoms, 75 k-points, bands at 9 k-points): 20 s on 16 vCPUs (Intel Xeon).", "Together these used 45 vCPU-minutes."]}}